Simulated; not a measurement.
{"material": "amorphous Si₅₈B₂₁Ca₂₁ oxynitride with 29% N", "nominal_atomic_percent": {"B": 8.5, "Ca": 8.5, "N": 17.27, "O": 42.27, "Si": 23.47}, "how_its_cells_were_made": "The learned potential PET-MAD-S 1.6 cooled 6 melts of about 100 atoms (starting temperature 3900 to 4300 K) at 110 to 120 K/ps, with its pressure corrected to DFT's, to 45% of their starting temperature, and then to 300 K in a few ps. VASP, in r²SCAN+rVV10 without spin, then relaxed each glass's atoms and volume at 0 K. Springs kept the hot anions from pairing. So fast a quench leaves more disorder than a real glass has, and the composition may really crystallise or unmix.", "caution": "Some of these results are doubtful; see the notes after them.", "cell": "Number 3 of 6. One cell's values scatter about the glass's.", "atoms_in_the_cell": {"B": 9, "Ca": 8, "N": 17, "O": 42, "Si": 23}, "structure": {"method": "A learned potential's quench, last relaxed in r²SCAN+rVV10 by our DFT code.", "cubic_cell_side_angstrom": 10.855, "positions_angstrom": {"B": [[9.97, 9.7, 2.5], [8.6, 2.42, 3.99], [7.17, 5.26, 8.55], [0.25, 7.63, 1.56], [6.78, 6.68, 1.87], [1.27, 8.03, 3.88], [1.35, 8.7, 6.13], [3.84, 9.99, 2.08], [7.37, 1.06, 10.47]], "Ca": [[2.1, 6.63, 9.3], [5.73, 2.82, 2.73], [2.03, 0.67, 7.02], [9.71, 10.47, 8.14], [2.07, 10.54, 10.59], [3.9, 3.21, 9.83], [4.84, 7.13, 3.54], [8.96, 7.14, 3.63]], "N": [[10.02, 2.5, 0.98], [2.13, 3.0, 8.25], [1.46, 5.43, 6.99], [7.16, 6.5, 7.92], [2.92, 0.13, 2.11], [7.87, 2.39, 10.04], [10.04, 8.63, 1.54], [0.95, 7.19, 2.7], [8.61, 7.44, 10.08], [5.01, 9.84, 8.13], [5.6, 8.05, 6.1], [0.41, 9.71, 6.42], [7.71, 9.18, 7.8], [7.95, 2.0, 2.83], [6.35, 0.1, 5.88], [1.0, 7.59, 5.2], [0.88, 0.59, 4.39]], "O": [[7.94, 5.97, 1.47], [1.23, 2.83, 5.7], [10.67, 9.34, 9.75], [6.33, 0.42, 9.88], [3.27, 8.71, 10.09], [1.59, 2.61, 0.02], [1.36, 2.57, 2.82], [0.88, 4.68, 1.58], [3.6, 5.49, 10.39], [5.01, 4.66, 3.82], [3.48, 3.91, 6.09], [5.7, 5.18, 6.23], [3.22, 5.84, 2.12], [3.61, 0.34, 4.76], [3.73, 0.9, 9.71], [2.67, 8.84, 6.61], [3.42, 6.68, 5.47], [0.83, 0.78, 8.97], [4.6, 9.02, 2.23], [1.66, 5.18, 4.17], [6.01, 8.05, 9.81], [5.54, 6.3, 1.38], [8.03, 1.48, 7.56], [10.37, 2.98, 9.16], [4.18, 1.07, 7.13], [9.4, 4.79, 10.56], [5.65, 2.29, 8.48], [7.49, 4.08, 7.92], [4.7, 3.75, 1.05], [0.34, 7.13, 0.26], [1.99, 9.18, 3.75], [4.03, 7.3, 8.14], [9.96, 2.76, 4.1], [10.01, 9.34, 3.86], [6.97, 5.24, 9.94], [8.08, 0.46, 0.61], [6.92, 7.58, 2.82], [7.89, 2.45, 5.2], [10.0, 0.16, 2.21], [7.81, 6.5, 5.23], [5.24, 2.46, 5.07], [9.18, 0.25, 5.64]], "Si": [[6.27, 9.5, 6.96], [1.81, 6.12, 5.54], [1.01, 2.36, 9.27], [8.97, 1.33, 1.7], [8.24, 5.88, 10.73], [2.36, 10.79, 3.7], [4.85, 0.99, 5.68], [9.98, 8.27, 10.66], [1.7, 5.63, 2.61], [6.66, 6.53, 6.28], [4.99, 0.66, 8.75], [7.39, 7.92, 8.88], [3.96, 7.77, 6.58], [7.79, 1.06, 5.99], [0.75, 3.06, 1.38], [7.24, 2.6, 8.47], [0.63, 2.3, 4.28], [4.3, 5.31, 0.96], [2.02, 3.85, 6.83], [9.36, 3.17, 10.4], [10.53, 10.38, 5.08], [4.86, 4.13, 5.31], [4.58, 8.54, 9.19]]}}, "density": {"method": "The volume that VASP's r²SCAN+rVV10 gave after the learned potential's quench.", "known_error": "It was 4% from the measured density (root mean square) in 45 oxide glasses and dense films.", "g_per_cm3": 2.56}, "thermal_conductivity": {"method": "Calculated by the harmonic theory of Allen and Feldman, in r²SCAN+rVV10 without spin, by our plane-wave PAW DFT code. That relaxed the cell's atoms again at its volume, to 0.003 eV/Å, and found its force constants by perturbation theory, at 500 eV and Γ. They were interpolated to 4×4×4 wavevectors, with the long-ranged forces of the Born charges. A mode's diffusivity sums its couplings to the others by the heat flux, and we gave that sum's delta function a Gaussian's standard deviation of 1.6 meV, which is four spacings of the lower half of the modes. The modes have Bose–Einstein statistics, and the structure is frozen at every temperature. Anharmonicity, the long free paths of sound waves, any electrons' heat and a film's interfaces are left out.", "known_error": "It usually reads low, and it failed its check on films. For about 55 bulk oxide glasses at room temperature, it gave a median 0.8 of the measured value, and 0.65 to 1.1 for eight in ten. About a quarter of those were measured as diffusivities, which we multiplied by our own heat capacities. For 19 oxide and nitride films the median was 0.8 too, but that range was 0.5 to 1.6, and it predicted the changes between one laboratory's films no better than assuming none. In–Zn and In–Ga–Zn oxides read 0.45 to 0.75, and no oxide of Hf or Zr could be checked. Other temperatures are nearly unchecked, and the cold values can be much lower still, as Si₃N₄'s was at 100 K.", "at_300_k_w_per_m_k": 0.84, "along_x_y_and_z_at_300_k_w_per_m_k": [0.826, 0.846, 0.847], "by_temperature_w_per_m_k": {"100 K": 0.401, "150 K": 0.569, "200 K": 0.689, "250 K": 0.775, "300 K": 0.84, "400 K": 0.928, "500 K": 0.982, "600 K": 1.02}}, "dielectric_response": {"method": "Perturbation theory in r²SCAN+rVV10 by our DFT code, on a shifted 2×2×2 mesh, with the ions' part from the harmonic modes at Γ. One soft mode can dominate that part in a cell.", "known_error": "These weren't themselves checked against measurements. In 356 oxide cells both constants were a median 2% above those of a method in VASP, whose static constant erred by about 25% against measured oxides. That one was 1.6 to 1.8 times too high for five of nine films with much La or Zr, and only 0.4 to 0.6 of the four highest measured constants, those of Nb₂O₅, SrTa₂O₆, LaLuO₃ and a bismuth borate.", "electronic_dielectric_constant": 2.78, "static_dielectric_constant": 6.91, "mean_born_charges_e": {"B": 1.97, "Ca": 2.38, "N": -2.07, "O": -1.79, "Si": 3.2}}, "notes_on_the_results": {"caution": ["In this cell, as last relaxed in r²SCAN+rVV10 by our DFT code, boron has only two neighbours within 2 Å at 1 of 9 sites. The learned potential's fast quench often leaves such atoms, which a real glass needn't have. In r²SCAN+rVV10, cells with them typically have a harmonic mode at 1,800 to 2,100 cm⁻¹, which cells without them lack."]}, "run_times": ["r²SCAN+rVV10 relaxation, perturbation theory with a field and Allen–Feldman sums in our DFT code (99 atoms): 401 s on 16 vCPUs (AMD EPYC)."]}